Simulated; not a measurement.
{"formula": "Co2Al", "space_group": "Cmmm", "property": "relaxed structure and formation energy", "method": {"name": "r²SCAN", "program": "dft", "known_error": "On magnetic metals in our tests, it missed measured formation enthalpies by 0.08 eV per atom and volumes by 2% on average. Its competing phases and elements may have used any of our builds. Put on one zero, their energies agreed within 0.13 meV per atom in nine of ten, but about one magnetic run in fifty ended in another state."}, "notes": ["A learned potential took the relaxation's first steps, and DFT finished it. No distortion of lower symmetry was looked for, except any that an order of spins or orbitals brings, so the crystal may be unstable against one.", "The hull is built from a list of measured and predicted phases of these elements, in the same method. Most of those were relaxed by a learned potential and then loosely by DFT, which in a few left the potential's cell as it was.", "In our tests the cohesive energies of 22 transition metals missed by 0.4 eV per atom on average, and a compound carries its elements' errors in proportion.", "The states at the Fermi level are averaged over about 0.1 eV.", "A label such as Co1 counts that element's sites, in the structure's order.", "The formation energy is relative to ferromagnetic fcc Co (lower in r²SCAN than its usual form) and fcc Al.", "Our list of phases has no other structure of this formula, so none was compared.", "r²SCAN puts the magnetic metals Cr, Fe and Co too low in energy beside many of their compounds, so one that has been made can seem unstable, most of all where that element is among its competing phases. In our tests, the formation energies of CoSb, Co₂P, Zr₂Co, HfCo₂, FeGe, FeSi and Cr₃Si lay about 0.1 to 0.2 eV per atom above measured ones, but those of Pt's alloys with Cr or Fe (CrPt₃, FePt, FePt₃ and Fe₃Pt) lay about as far below.", "r²SCAN can give a metal moments that are too large, or that the real one lacks, and can choose the wrong order."], "structure": {"cell": {"a": 4.005, "b": 12.066, "c": 2.838}, "sites": [["Co", "2a", 0, 0, 0], ["Co", "2c", 0.5, 0, 0.5], ["Co", "4i", 0, 0.3388, 0], ["Al", "4j", 0, 0.1688, 0.5]], "relaxed_in": "r²SCAN", "before_relaxation": {"source": "a calculated one from the Alexandria database", "space_group": "Cmmm", "cell": {"a": 4.027, "b": 12.174, "c": 2.801}, "sites": [["Co", "2a", 0, 0, 0], ["Co", "2c", 0.5, 0, 0.5], ["Co", "4i", 0, 0.3348, 0], ["Al", "4j", 0, 0.1655, 0.5]]}}, "values": {"formation_energy_eV_per_atom": -0.328, "energy_above_hull_meV_per_atom": 30, "cohesive_energy_eV_per_atom": 4.68, "band_gap_eV": 0.0, "states_at_fermi_level_per_eV_per_atom": 0.32, "unenhanced_sommerfeld_coefficient_mJ_per_K2_per_mol_of_atoms": 0.75, "density_g_per_cm3": 7.02, "volume_Å3_per_atom": 11.43, "magnetic_order": "ferromagnetic", "kind_of_order_is_decided_in_this_method": true, "net_moment_μB_per_formula_unit": 2.77, "dimensions_of_bonding": 3, "is_polar": false, "nearest_neighbours_Å": {"Co–Co": 2.41, "Co–Al": 2.46}, "neighbours": {"Co1": "10 Co (4 at 2.45, 4 at 2.79 and 2 at 2.84 Å) and 4 Al at 2.48 Å", "Co2": "10 Co (4 at 2.41, 4 at 2.45 and 2 at 2.84 Å) and 4 Al at 2.86 Å", "Co3": "6 Co (2 at 2.41, 2 at 2.79 and 2 at 2.84 Å) and 6 Al (4 at 2.46 and 2 at 2.49 Å)", "Al": "10 Co (8 at 2.46 to 2.49 and 2 at 2.86 Å) and 4 Al (2 at 2.80 and 2 at 2.84 Å)"}, "lowest_mixture_of_other_formulas": [{"formula": "CoAl", "space_group": "Pm-3m", "share_of_atoms": 0.667, "formation_energy_eV_per_atom": -0.537, "structure_is_from": "the Materials Project"}, {"formula": "Co", "share_of_atoms": 0.333}], "energy_above_that_mixture_meV_per_atom": 30}, "run_times": {"relaxation_and_ground_state": ["The learned potential PET-OMat, first guess at the structure, which DFT may not use (6 atoms): 11 s on 4 vCPUs (AMD EPYC).", "r²SCAN single point, 8 runs (6 atoms): from 7 s (640 k-points, light settings) to 26 s (1,152 k-points, spin-polarised) on 4 vCPUs (AMD EPYC), summing to 2.1 min.", "r²SCAN single point, 13 runs (12 atoms, spin-polarised): from 5 s (320 k-points, light settings) to 13 s (336 k-points, light settings) on 16 vCPUs (AMD EPYC), summing to 2.2 min.", "r²SCAN relaxation, 5 runs (spin-polarised): from 9 s (6 atoms, 1,152 k-points, 4 steps) to 23 s (12 atoms, 300 k-points, 5 steps) on 16 vCPUs (AMD EPYC), summing to 68 s.", "r²SCAN single point (6 atoms, 640 k-points, spin-polarised, light settings): 4.5 min on 4 vCPUs (AMD EPYC).", "r²SCAN single point with band energies (6 atoms, 1,152 k-points, bands at 472 k-points, spin-polarised): 15 s on 16 vCPUs (AMD EPYC).", "Together these used 84 vCPU-minutes."]}}